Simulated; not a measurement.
{"formula": "LiBiF4", "space_group": "I4_1/a", "property": "electric field gradients and quadrupole couplings", "method": {"name": "r²SCAN", "program": "dft", "known_error": "In our tests on 74 crystals, 83 quadrupole couplings of various elements lay typically 10% from the measured ones, and within 25% four times in five, though small ones can be far off."}, "notes": ["The gradients are for atoms at rest. Vzz is the tensor's principal value of largest size. A coupling is the size of eQVzz/h, for the isotope's tabulated quadrupole moment Q (Stone, IAEA, INDC(NDS)-0833, 2021, and for Bi arXiv:2503.19488). The gradients are calculated with harder PAW data than usual, which can change the gradients at elements other than Bi by about a tenth.", "Spin–orbit coupling is left out, which can move the gradients at and beside Bi. In our tests it moved some heavy elements' by next to nothing, and Bi's in Bi₂Se₃ by over half.", "The remaining notes are on the crystal's structure and ground state.", "Without spin–orbit coupling, the gap in r²SCAN of a compound of Pb, Bi or Po can be far wider than the real one, as it is in PbTe and Bi₂Te₃.", "With spin–orbit coupling a gap in r²SCAN is usually too narrow, so it needn't be nearer the real one than the gap without."], "caution": "The crystal's structure or ground state is in some doubt; see the notes after the results.", "structure": {"origin_choice": 2, "cell": {"a": 5.264, "c": 11.239}, "sites": [["Li", "4a", 0, 0.25, 0.125], ["Bi", "4b", 0, 0.25, 0.625], ["F", "16f", 0.158, 0.0243, 0.795]], "relaxed_in": "r²SCAN", "starting_structure": "a measured one from the Crystallography Open Database"}, "values": {"sites": {"Li": {"Vzz_1e21_V_per_m2": 0.091, "asymmetry": 0.0, "isotope": "7Li", "quadrupole_coupling_size_MHz": 0.088, "highest_NQR_line_MHz": 0.044}, "Bi": {"Vzz_1e21_V_per_m2": -3.14, "asymmetry": 0.0, "Vzz_axis": "along c", "isotope": "209Bi", "quadrupole_coupling_size_MHz": 32.0, "highest_NQR_line_MHz": 5.34}, "F": {"Vzz_1e21_V_per_m2": -5.08, "asymmetry": 0.61}}}, "ground_state": {"method": "r²SCAN", "program": "dft", "energy_above_hull_meV_per_atom": 0, "magnetic_order": "none"}, "notes_on_the_results": {"notes": ["By Löwdin's projections, Bi's p orbital along the axis of Vzz holds 0.42 electrons, and the two across it 0.40 each on average. These counts move charge from anions to cations, so they compare only between sites with like neighbours, and to about 0.03 electron. In our tests an imbalance of under 0.2 electron followed the gradient poorly.", "The remaining notes are on the crystal's structure and ground state.", "Learned potentials relaxed some other structures of this formula and put them higher, and DFT didn't calculate them, so one may still be lower."]}, "run_times": {"this_property": ["r²SCAN single point with electric field gradients (12 atoms, 245 k-points, 800 eV cutoff): 12 s on 4 vCPUs (AMD EPYC).", "r²SCAN single point (12 atoms, 245 k-points): 10 s on 4 vCPUs (AMD EPYC).", "Together these used 88 vCPU-seconds."]}}